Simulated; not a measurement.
{"formula": "TaVO5", "space_group": "P2_1/c", "property": "doping limits", "method": {"name": "r²SCAN supercells of the charged native defects, at one k-point, corrected for their size, and set against HSE06's band edges", "program": "VASP 6.6.1, with our DFT code for the band edges and the permittivity, and pydefect 0.10.1 for the correction", "known_error": "Where two crystals' limits differed by 0.75 eV or more, the one with the lower value had reached the higher measured carrier density in 26 of 26 p-type pairs, mostly against three oxides, and 36 of 47 n-type ones, and in wide gaps the limits can be too hopeful by 0.7 eV or more."}, "notes": ["A limit is the Fermi level at which the first of these native defects costs nothing, and says nothing of whether a dopant dissolves or is shallow.", "The remaining notes are on the crystal's structure and ground state.", "In our tests on thirteen oxides of pentavalent V, the gap in r²SCAN was from 13% narrower than the measured one to 30% wider, and more often wider."], "caution": "Some of these results are doubtful; see the notes after them.", "structure": {"cell": {"a": 13.778, "b": 5.53, "c": 13.901, "beta": 120.34}, "sites": [["Ta", "4e", 0.0587, 0.2472, 0.3578], ["Ta", "4e", 0.4413, 0.7486, 0.7991], ["V", "4e", 0.1544, 0.7406, 0.562], ["V", "4e", 0.3457, 0.2424, 0.9076], ["O", "4e", 0.0054, 0.5197, 0.2604], ["O", "4e", 0.0768, 0.7452, 0.1268], ["O", "4e", 0.1194, 0.5251, 0.9724], ["O", "4e", 0.128, 0.0237, 0.9925], ["O", "4e", 0.2045, 0.248, 0.3654], ["O", "4e", 0.2953, 0.7425, 0.1611], ["O", "4e", 0.3749, 0.522, 0.3669], ["O", "4e", 0.378, 0.0234, 0.3509], ["O", "4e", 0.423, 0.2371, 0.5499], ["O", "4e", 0.4971, 0.0192, 0.757]], "relaxed_in": "r²SCAN", "starting_structure": "a calculated one from the Materials Project"}, "values": {"host_band_gap_eV": 3.6, "p_type_limit_above_valence_band_eV": null, "n_type_limit_below_conduction_band_eV": -0.25, "growth_for_these_limits": "the best for each doping", "are_only_lower_bounds": true}, "ground_state": {"method": "r²SCAN", "program": "our DFT code", "energy_above_hull_meV_per_atom": 0, "magnetic_order": "none"}, "notes_on_the_results": {"notes": ["The limits are from vacancies of Ta, V and O; the vacancy of a whole VO₄ ion; interstitial Ta, V and O; the antisites O on Ta, O on V, Ta on O and V on O. Of the sites of O, only three were calculated. Net charges are in brackets, with any spin. With its electrons paired, each is taken at its usual charges, or, if it has none, at growing charges of both signs, up to one that is too great for it, and beyond 4 only as far as its ions' full charges lead. Unpaired electrons are tried where one of those states has a level for them. A listed state needn't be the defect's stable one anywhere in the gap, and at a high charge may include carriers that the host traps beside it. No molecular ion was calculated as an interstitial. The supercell has 112 atoms, and its images lie 11.1 Å apart. There, at one mean-value k-point, away from Γ, VASP relaxed 134 defect structures with PBEsol, and then, with r²SCAN, each defect's best at each charge that it held. A relaxation stops, often at its first step in the second functional, once it is predicted to gain under 4 meV more in the first or 8 meV in the second, and that gain is counted. One that runs out of steps may have up to 50 meV left. The size correction (after Kumagai and Oba) uses a static permittivity of 25 to 44 by axis.", "Aligned by the mean electrostatic potential, HSE06's valence-band top lies 0.67 eV below r²SCAN's, and its conduction-band bottom 0.35 eV above r²SCAN's, whose gap is 2.58 eV with the supercell's settings. These values leave out spin–orbit coupling, which hardly changes the ground state's gap. HSE06 can make a gap this wide too narrow, and both limits too hopeful. In our tests the limits were up to 0.7 eV too hopeful in main-group oxides and nitrides, and the gaps fell shortest in salts, while those of titanates and a tantalate were about right. The chemical potentials are bounded by the crystal's competing phases, calculated in our DFT code with r²SCAN at 0 K, and by O₂ at 1000 K and 1 bar, with free energies from CODATA and the NIST-JANAF tables. Any lower form of its own formula is ignored.", "p-type limit: not settled, since a calculation gave no energy for interstitial V (5+), which might pin first. The structures that did settle put it at 1.59 eV or more, counted from the valence-band top into the gap. With the Fermi level at that value, interstitial Ta (5+) costs nothing. This is with chemical potentials, counted from the elements at 0 K, of −8.41 eV for Ta, −5.92 eV for V and −1.10 eV for O, in equilibrium with O₂ gas at 1000 K and 1 bar and solid V₂O₅ from our own calculations. The limit depends on how stable solid V₂O₅ really is, for which only a predicted structure was used.", "In that growth, with the Fermi level at the valence-band top, the formation energies, in the order in which the donors would pin it, are −7.96 eV for interstitial Ta (5+), −4.42 eV for the VO₄ vacancy (3+), −2.91 eV for the O vacancy (2+), −9.28 eV for Ta on O (7+), −8.87 eV for V on O (7+), −7.54 eV for V on O (6+, spin 1/2), −6.20 eV for V on O (5+, spin 1), −7.04 eV for Ta on O (6+, spin 1/2), −3.28 eV for V on O (4+, spin 3/2), −3.50 eV for Ta on O (5+), −0.84 eV for Ta on O (4+, spin 1/2), −0.37 eV for V on O (3+, spin 1), 2.62 eV for O on V (3+, spin 1), 2.68 eV for Ta on O (3+), 3.18 eV for O on V (2+, spin 3/2), 6.60 eV for O on V (+) and 11.31 eV for O on Ta (+). Interstitial Ta (5+) has 6 O at 1.89 to 2.21 Å, and one O atom has moved 1.2 Å towards it.", "n-type limit: −0.25 eV, counted from the conduction-band bottom into the gap, and so inside the band. Only with the Fermi level there would interstitial O (2−) cost nothing. In a gap this wide, the error in that edge leaves it open whether n-type doping is hindered. This is in the growth that favours n-type doping most, with chemical potentials, counted from the elements at 0 K, of −5.55 eV for Ta, −3.65 eV for V and −2.13 eV for O, in equilibrium with solid Ta₉VO₂₅ from the Materials Project and solid V₆O₁₁ from the Materials Project.", "In that growth, with the Fermi level at the conduction-band bottom, the formation energies, in the order in which the acceptors would pin it, are 0.50 eV for interstitial O (2−), 3.35 eV for the V vacancy (5−), 3.43 eV for the Ta vacancy (5−), 6.13 eV for O on V (5−), 4.92 eV for the V vacancy (4−, spin 1/2), 5.10 eV for the Ta vacancy (4−, spin 1/2), 6.47 eV for O on Ta (5−), 6.91 eV for O on V (4−, spin 1/2), 7.26 eV for O on Ta (4−, spin 1/2), 7.77 eV for O on V (3−), 8.02 eV for O on Ta (3−), 2.68 eV for interstitial O (−, spin 1/2), 8.70 eV for O on V (2−, spin 1/2), 9.16 eV for O on Ta (2−, spin 1/2), 10.48 eV for O on V (−) and 11.69 eV for O on Ta (−). For a lower form of O on V (5−) there is only a rough estimate from PBEsol, by which it would pin the Fermi level later. Interstitial O (2−) has 1 V at 1.62 Å, and one V atom has moved 0.7 Å towards it.", "O on Ta (3+) and O on Ta (2+) are left out, since each doesn't hold that charge here, and takes electrons from the valence band or from distant atoms. Ta on O (+), V on O (+), V on O (2+), O on Ta (7−), O on Ta (6−), O on V (7−), O on V (6−), Ta on O (−) and V on O (−) are left out, since each doesn't hold that charge here, and gives electrons to the conduction band or to distant atoms. Whether a defect holds a charge was tested only in PBEsol or r²SCAN, so a state that is left out might be held with the Fermi level between r²SCAN's band edge and HSE06's. The n-type limit lies beyond r²SCAN's own band edge, so such a state could pin the Fermi level sooner. V on Ta wasn't calculated, being neutral at the ions' usual charges. But such an added ion may take another charge, so a limit may be too hopeful. A hole or an electron in a wide orbital that is made of a band's own states is taken to move with that band's edge from r²SCAN to HSE06. The formation energies above include that change, which is 1.34 eV for O on Ta (+).", "A self-trapped electron in the perfect crystal, which isn't counted here, costs nothing with the Fermi level 0.20 eV below the conduction-band bottom, so by this method it pins the Fermi level there first.", "A separate study of V on Ta found a state at a charge of −2 that isn't counted here. In the same growth it would put the n-type limit at 0.21 eV, so the one that is given may be too hopeful."]}, "run_times": {"this_property": ["Our DFT code, HSE06 single point (56 atoms, 8 k-points): 3.6 min on 32 vCPUs (AMD EPYC).", "Our DFT code, r²SCAN single point with band energies (56 atoms, 30 k-points, bands at 4 k-points): 22 s on 16 vCPUs (AMD EPYC).", "Our DFT code, r²SCAN DFPT Γ-point phonons, permittivity and Born charges with their ground state (56 atoms, 16 k-points, further k-points of its own for the field's response): 8.1 min on 16 vCPUs (AMD EPYC).", "pydefect, finite-size charge corrections, 173 runs: 2 to 6 s each on 4 vCPUs, summing to 6.9 min.", "Its runs, timed or not, include those on the perfect crystal, and any on an element, but not those behind its hull of competing phases."]}}